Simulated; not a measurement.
{"property": "capture of carriers at a defect's level", "host": "wurtzite AlN", "formula": "AlN", "space_group": "P6_3mc", "defect": "Ta on a site of Al", "symbol": "Ta_Al", "level": "(+1/0)", "series": ["Capture at the levels of Ta_Al in wurtzite AlN", "Capture at the (+1/0) level of Ta_Al in wurtzite AlN, alone and with a neighbouring defect", "Capture at the (+1/0) level of defects on a site of Al in wurtzite AlN", "Capture at the (+1/0) level of Ta on a cation's site, in several hosts"], "method": "Every value is calculated by DFT, and not measured, in our plane-wave PAW DFT code. Each is under its method's name: the screened hybrid HSE06; DD-r²SCAN, which is r²SCAN with a share of 1/ε∞ = 0.236 of unscreened exact exchange; the middle-range hybrid HISS; or plain r²SCAN, whose gap is too narrow. The cell has 160 sites, on r²SCAN's lattice, with one mean-value k-point and smooth cutoffs centred on 480 eV (HSE06 and HISS) and 510 eV (DD-r²SCAN and r²SCAN). Each charge's start came from a search of many sites, shapes and spins in r²SCAN and HSE06. HSE06 relaxed those starts. To find two states that a downhill path joins, one charge's structure is then given the other charge and relaxed. Each method relaxed both states at those spins, and followed each along the line through the minima, with closed shells kept unpolarised. Lower electronic states were searched for at both minima's structures, and not at the other points. The points take a looser SCF tolerance than the default, which moved a test's energy by under 0.2 meV. Where the carrier leaves its orbital on the defect, the difference of the two curves is extended as a straight line. Levels have Kumagai and Oba's correction (Phys. Rev. B 89, 195205), and count from that method's own band edges. The ions beyond the cell are added, as a second vibration that a point charge displaces, to the relaxation energies, Huang–Rhys factors, light, barriers and cross-sections. Cross-sections follow Alkauskas, Yan and Van de Walle (Phys. Rev. B 90, 075202), on each method's anharmonic curves. All take HSE06's electron–phonon coupling with the bands within 26 meV of the edge, uncorrected for the cell's charge, and a point charge's Sommerfeld factor at HSE06's harmonic mean mass. That analysis is by our own code. There is no spin–orbit coupling, dispersion term, vibrational entropy or narrowing of the gap by vibrations.", "lab_check": {"result": "This kind missed most of the marks that were set before it was compared with measurements. Only its levels passed. The figures are HSE06's, mostly for Si, Ge and GaN, and no gate oxide or silicon nitride was checked.", "levels": "Passed in HSE06 and DD-r²SCAN, and missed in the other two. 55 of 57 were found, and missed by 0.13 eV on average (10% of the gap), and by up to 0.67. DD-r²SCAN's missed by 0.13, HISS's by 0.18 and r²SCAN's by 0.28. Differences within a host missed by 0.14 eV, which is 90% of their mean size, though those over 0.2 eV had the right sign in 93% of pairs. The only three in oxides (Ga₂O₃ and ZnO) were all about 0.4 eV too shallow (34 to 71% of their depth). HSE06's gaps of GaN and AlN are 8% too narrow, and the other hybrids' 5 to 16% too wide. Oxides' gaps may be further off.", "relaxation_energies": "Missed. 20 were too large by 0.17 eV on average (53% of the measured mean), as an offset and not a factor, and the other hybrids' were larger still. In GaN about 0.07 eV of that comes from how the measured ones are defined. Changes within a host were good to 28%, and those over 0.1 eV had the right sign in 96% of pairs. Ten phonon energies were 37% too low, largely as they leave out the ions beyond the cell.", "light": "Missed. All 16 energies were too low, by 0.45 eV on average (17%; DD-r²SCAN's missed by 12% and HISS's by 11%) and by up to 1.3 in ZnO, though changes over 0.2 eV within a host all had the right sign. Ten widths in GaN were within 11% on average, but their order was unreliable.", "cross_sections": "Missed badly. 30 of 44 got a value. The 16 that release under three times their relaxation energy were off by a median factor of 10, and by up to 10⁵. The other 14 were off by a median factor of about 6,000, and by up to 10¹⁰ or more, nearly all too low, as were all 7 at attractive centres.", "barriers": "Missed. The cross-sections' own had a value for only 11, which missed by 0.02 eV on average, or as much as their size. Of the 16 classical barriers on the curves, 8 were under 0.1 eV, and the rest were 0.12 to 2.3 eV. So a high barrier or a small cross-section here doesn't show that the real capture is slow."}, "known_error": "A random sample, of 69 levels of 25 defects, was repeated in HSE06 in a cell about twice as large, at one k-point. In gaps over 2 eV the levels moved by 0.3% of the gap on average, the relaxation energies by 1.5% of their mean and the barriers by 5% of theirs. In narrower gaps those were 1.3%, 7% and 27%, the last mostly in a few cases. Cross-sections typically moved under twofold, but at worst by over 10⁵ (in Ge). By the later, fuller set of those repeats, about one in nine distances between the minima, and one in seven Huang–Rhys factors, moved by 10% or more. Searching 26 crossings in all coordinates changed their barriers by about 20% of their mean, and lowered 5 by over 0.1 eV. In a small cell, VASP's HSE06 repeated 172 sums of the two relaxation energies to 0.3% of their mean in the wider gaps, and to 0.5% in the narrower. In one more it ended in another electronic state, and was 55% higher. A barrier that rests on an extended curve is rough. Searching 47 defects again, with three times the random moves, found a state that was over 0.1 eV lower at 5 of their 154 stable charges (3%), all in oxides.", "definitions": "Q is the mass-weighted distance along the straight line from the higher charge's minimum (x = 0) to the lower's (x = 1). A charge's relaxation energy is its energy at the other's structure above its own minimum. Its phonon energy is from the cell's curvature along Q about that minimum, and its Huang–Rhys factor counts the phonons in its relaxation. A barrier on the curves is the least classical energy at which the two states meet, with the carrier at its band's edge. Tunnelling or a crossing off the line can make a real activation energy far lower, and a repulsive centre's field adds to it. Marcus's is (released − λ)²/4λ, for the mean relaxation energy λ, where the two are within twofold. A capture is inverted if it releases more than the final charge's relaxation energy. Light's energies are vertical ones, between the level and that band's edge. They're given where they lie in the gap and both charges keep the carrier on the defect, and don't show that it glows. A width is at half height, for a Gaussian. It takes one vibration along the line for all those in the cell, and so is narrower than they would give wherever soft and stiff ones both take part. A cross-section is for direct capture by many phonons alone, into one final structure, and is the coefficient over √(3kT/m), with the density-of-states mass. It leaves out capture through excited or hydrogen-like states, other vibrations, Auger capture and light, so a real one can be far larger. The carrier is taken to be in its band, though many oxides trap holes by themselves. A host's atom between the sites, with an empty site beside it, has sometimes just swung aside by about 1 Å, with its bonds whole. A small v is a vacancy.", "notes_with_values_in_HSE06_unless_they_name_another_method": ["Some of these results are doubtful; see the notes after them."], "band_gap_eV": {"HSE06": 5.59, "DD-r²SCAN": 6.65, "HISS": 6.62, "r²SCAN": 4.91}, "level_above_valence_band_eV": {"HSE06": 4.03, "DD-r²SCAN": 4.5, "HISS": 4.51, "r²SCAN": 3.5}, "distance_between_the_minima_u½Å": {"HSE06": 2.02, "DD-r²SCAN": 1.88, "HISS": 1.92, "r²SCAN": 1.97}, "longest_move_of_an_atom_Å": {"HSE06": 0.13, "DD-r²SCAN": 0.12, "HISS": 0.12, "r²SCAN": 0.13}, "part_of_each_relaxation_energy_from_ions_beyond_the_cell_eV": 0.2, "states": [{"charge": 1, "net_spin_μB": 1, "structure_in_HSE06": "One Ta lies on a 4-fold site of Al, with 5 N at 1.96 to 2.78 Å.", "relaxation_energy_eV": {"HSE06": 0.78, "DD-r²SCAN": 0.82, "HISS": 0.84, "r²SCAN": 0.76}, "phonon_energy_meV": {"HSE06": 35, "DD-r²SCAN": 39, "HISS": 39, "r²SCAN": 35}, "Huang_Rhys_factor": {"HSE06": 18.0, "DD-r²SCAN": 18.0, "HISS": 18.0, "r²SCAN": 18.0}}, {"charge": 0, "net_spin_μB": 2, "structure_in_HSE06": "One Ta lies 0.32 Å from a 4-fold site of Al, with 5 N at 2.04 to 2.65 Å.", "relaxation_energy_eV": {"HSE06": 0.76, "DD-r²SCAN": 0.8, "HISS": 0.82, "r²SCAN": 0.73}, "phonon_energy_meV": {"HSE06": 34, "DD-r²SCAN": 38, "HISS": 38, "r²SCAN": 34}, "Huang_Rhys_factor": {"HSE06": 18.0, "DD-r²SCAN": 18.0, "HISS": 18.0, "r²SCAN": 17.0}}], "electron_capture": {"reaction": "Ta_Al(+1) + e⁻ → Ta_Al(0)", "centre": "attractive", "energy_released_eV": {"HSE06": 1.56, "DD-r²SCAN": 2.14, "HISS": 2.1, "r²SCAN": 1.41}, "barrier_rests_on_an_extended_curve_in": "HSE06", "Marcus's_barrier_eV": {"HSE06": 0.2, "DD-r²SCAN": 0.54, "HISS": 0.48, "r²SCAN": 0.15}, "emitted_light_eV": {"HSE06": 0.8, "DD-r²SCAN": 1.34, "HISS": 1.28, "r²SCAN": 0.68}, "its_width_at_0_K_eV": {"HSE06": 0.47, "DD-r²SCAN": 0.5, "HISS": 0.5, "r²SCAN": 0.47}, "absorbed_light_that_frees_the_carrier_eV": {"HSE06": 2.34, "DD-r²SCAN": 2.97, "HISS": 2.95, "r²SCAN": 2.17}, "doubts_on_the_cross_section": "The coupling along the line is very weak, as it is where symmetry forbids it, so other vibrations, or a band just past the edge, may carry the capture. The coupling is that of one of several orbitals of nearly the same energy, so the carrier's own may differ. With the coupling at Ta_Al(+1) instead, HSE06 gives 6.1e-19 cm². An attractive centre often captures much faster through its hydrogen-like states.", "direct_multiphonon_cross_section_at_300_K_cm²": {"HSE06": 6.6e-18, "DD-r²SCAN": 1e-20, "HISS": 3e-20, "r²SCAN": 2e-17}, "its_range_among_the_hybrids_in_decades": 2.8, "in_HSE06": {"coupling_eV_per_u½Å": 0.0034, "coupling_taken_at": "Ta_Al(0)", "Sommerfeld_factor_at_300_K": 11.0, "coefficient_at_300_K_cm³_per_s": 1.4e-10, "cross_section_cm²": {"150 K": 6.7e-18, "450 K": 8.8e-18}, "its_activation_energy_near_300_K_eV": 0.01}}, "hole_capture": {"reaction": "Ta_Al(0) + h⁺ → Ta_Al(+1)", "centre": "neutral", "energy_released_eV": {"HSE06": 4.03, "DD-r²SCAN": 4.5, "HISS": 4.51, "r²SCAN": 3.5}, "barrier_rests_on_an_extended_curve_in": "HSE06, DD-r²SCAN, HISS and r²SCAN", "barrier_on_the_curves_eV": {"HSE06": "over 2.5", "DD-r²SCAN": "over 2.5", "HISS": "over 2.5"}, "Marcus's_barrier_eV": {"HSE06": "over 2.5", "DD-r²SCAN": "over 2.5", "HISS": "over 2.5", "r²SCAN": "over 2.5"}, "emitted_light_eV": {"HSE06": 3.25, "DD-r²SCAN": 3.68, "HISS": 3.67, "r²SCAN": 2.73}, "its_width_at_0_K_eV": {"HSE06": 0.48}, "absorbed_light_that_frees_the_carrier_eV": {"HSE06": 4.79, "DD-r²SCAN": 5.31, "HISS": 5.34, "r²SCAN": 4.23}, "doubts_on_the_cross_section": "In HSE06 the capture releases over three times its relaxation energy, where one vibration gives far too little, and other routes usually take over. The coupling along the line is very weak, as it is where symmetry forbids it, so other vibrations, or a band just past the edge, may carry the capture.", "direct_multiphonon_cross_section_at_300_K_cm²": {"HSE06": "under 1e-24", "DD-r²SCAN": "under 1e-24", "HISS": "under 1e-24", "r²SCAN": "under 1e-24"}, "in_HSE06": {"coupling_eV_per_u½Å": 0.0006, "coupling_taken_at": "Ta_Al(+1)", "Sommerfeld_factor_at_300_K": 1.0}}, "agreement_between_methods": {"the_level_lies": {"in the gap's upper half": "HSE06, DD-r²SCAN, HISS and r²SCAN"}, "the_lower_barrier_on_the_curves_is": {"the electron's": "HSE06, DD-r²SCAN, HISS and r²SCAN"}, "the_electron's_capture_is": {"inverted": "HSE06, DD-r²SCAN, HISS and r²SCAN"}, "the_hole's_capture_is": {"inverted": "HSE06, DD-r²SCAN, HISS and r²SCAN"}, "range_of_λ_among_the_hybrids_as_percent_of_its_mean": 8}, "atoms_in_HSE06": {"orbital_that_takes_the_carrier": "By Löwdin's projections at x = 0.5 and one k-point, which can make like atoms differ, it has 71% on Ta1 (mostly d), and 1% on the half of the atoms that is furthest from the defect.", "bonds_and_near_distances_that_change_most_Å_from_+1_to_0": ["N4–Ta1 2.076 → 2.215", "N5–Ta1 2.782 → 2.650", "N1–Ta1 1.961 → 2.040", "N2–Ta1 1.969 → 2.044", "Al2–N2 1.915 → 1.861", "Al1–N1 1.914 → 1.861"], "columns": "atom | place at x = 0, in Å from the defect's middle | move to x = 1, in Å | moments at x = 0 and 1, in μB | Bader charges likewise", "nearest_atoms": ["Ta1 | 0.00 0.00 0.00 | 0.06 0.03 -0.12 | 0.66 1.26 | 2.25 1.86", "N1 | -1.61 1.03 -0.43 | -0.07 0.01 -0.01 | 0.02 0.06 | -2.22 -2.31", "N2 | 0.09 -1.92 -0.43 | -0.03 -0.07 0.00 | 0.02 0.07 | -2.23 -2.31", "N3 | 1.72 0.98 -0.44 | 0.08 0.05 0.00 | 0.05 0.06 | -2.25 -2.31", "N4 | 0.04 0.02 2.08 | 0.01 0.01 0.02 | 0.04 0.06 | -2.26 -2.34", "N5 | 0.06 0.03 -2.78 | 0.00 0.00 0.01 | 0.01 0.03 | -2.46 -2.48", "Al1 | -3.12 0.03 0.20 | 0.01 0.00 0.01 | 0.01 0.02 | 2.48 2.48", "Al2 | -1.53 -2.72 0.20 | 0.00 0.00 0.01 | 0.01 0.02 | 2.48 2.48"]}, "curves_in_HSE06": {"columns": "x | Q in u½Å | the cell's energy in eV above its own minimum, of Ta_Al(+1) | of Ta_Al(0). Brackets mark a point that the curve leaves out, as one charge's electrons are changing their state there or before it, and a dash one that wasn't obtained.", "points": ["-2.00 | -4.05 | 2.526 | –", "-1.48 | -3.00 | 1.406 | –", "-0.98 | -1.99 | 0.607 | (2.092)", "-0.48 | -0.98 | 0.145 | 1.209", "0.00 | 0.00 | 0.000 | 0.557", "0.25 | 0.50 | 0.038 | 0.315", "0.50 | 1.01 | 0.149 | 0.141", "0.75 | 1.51 | 0.331 | 0.035", "1.00 | 2.02 | 0.583 | 0.000", "1.50 | 3.03 | (1.157) | 0.141", "2.03 | 4.10 | – | 0.600", "2.58 | 5.20 | – | 1.398", "3.15 | 6.37 | – | 2.597"]}, "host_crystal": {"primitive_cell_Å": ["3.1071 0.0000 0.0000", "-1.5536 2.6908 0.0000", "0.0000 0.0000 4.9789"], "supercell_matrix": [[-4, 0, 0], [1, -2, 2], [2, 5, 0]], "nearest_image_Å": 12.4, "means_over_directions_in_r²SCAN": {"optical_permittivity": 4.24, "static_permittivity": 8.23, "mean_longitudinal_optical_phonon_meV": 113}, "masses_of_one_band_and_valley_in_HSE06": {"electron": {"density_of_states": 0.3, "harmonic_mean": 0.3}, "hole": {"density_of_states": 1.6, "harmonic_mean": 0.64}}}, "notes_on_the_results": {"notes_with_values_in_HSE06_unless_they_name_another_method": ["In DD-r²SCAN, HISS and r²SCAN the carrier changes its orbital on the defect between the minima. The curves keep to one orbital, so barriers beyond that change are less sure."]}, "run_times": ["HSE06 relaxation and search for lower electronic states in our DFT code, 3 runs (160 atoms): 22 to 32 s each on one H100.", "HSE06 in our DFT code: both charges' relaxations, the points of both curves, and the searches for lower electronic states (160 atoms): 180 s on one H100.", "HSE06 relaxation of the perfect supercell, and band edges in the primitive cell, in our DFT code (160 atoms): 16 s on one H200.", "HSE06 electron–phonon couplings with the band edges in our DFT code (160 atoms): 107 s on one H100.", "DD-r²SCAN in our DFT code: both charges' relaxations, the points of both curves, and the searches for lower electronic states (160 atoms): 235 s on one H100.", "DD-r²SCAN relaxation of the perfect supercell, and band edges in the primitive cell, in our DFT code (160 atoms): 17 s on one H200.", "HISS in our DFT code: both charges' relaxations, the points of both curves, and the searches for lower electronic states (160 atoms): 297 s on one H100.", "HISS relaxation of the perfect supercell, and band edges in the primitive cell, in our DFT code (160 atoms): 34 s on one H200.", "r²SCAN in our DFT code: both charges' relaxations, the points of both curves, and the searches for lower electronic states (160 atoms): 758 s on 32 vCPUs (AMD EPYC 9755).", "r²SCAN relaxation of the perfect supercell, and band edges in the primitive cell, in our DFT code (160 atoms): 12 s on one H200."]}